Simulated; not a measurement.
{"formula": "LiGdAuIn", "space_group": "F-43m", "property": "effective masses", "method": {"name": "r²SCAN without spin–orbit coupling or phonons, as the bare bands' conductivity masses, averaged over each edge's carriers at 300 K", "program": "The DFT code and BoltzTraP2 26.3.1", "known_error": "We have no test on magnets, whose masses depend strongly on the functional."}, "notes": ["The distance to the next band is the least at one k-point, among the states within 0.1 eV of the edge.", "The masses are averaged over magnetic domains.", "Spin–orbit coupling on its heavy atoms can change the masses markedly.", "The moments are held in their order, which a real crystal may have lost at 300 K. Another order, even of nearly the same energy, can halve or double a heavy mass.", "The magnetic cell is 4 times as large as the crystal's primitive cell. That folds the bands, so the next band can be the same one, brought from another wavevector.", "The remaining notes are on the crystal's structure and ground state.", "In an intermetallic compound, boride, carbide or silicide of a transition metal, the gap in r²SCAN can be too wide as well as too narrow.", "r²SCAN can choose the wrong magnetic order, or give one to a crystal that really has none."], "structure": {"cell": {"a": 6.872}, "sites": [["Li", "4a", 0, 0, 0], ["Gd", "4c", 0.25, 0.25, 0.25], ["Au", "4b", 0.5, 0.5, 0.5], ["In", "4d", 0.75, 0.75, 0.75]], "relaxed_in": "r²SCAN", "starting_structure": "a calculated one from the Open Quantum Materials Database"}, "values": {"electron_mass_mₑ": 0.44, "electron_density_of_states_mass_mₑ": 0.93, "effective_density_of_conduction_states_at_300_K_per_cm3": 2.2e+19, "distance_to_the_next_conduction_band_of_its_spin_eV": 0.0, "hole_mass_mₑ": 0.32, "hole_density_of_states_mass_mₑ": 1.3, "effective_density_of_valence_states_at_300_K_per_cm3": 3.8e+19, "distance_to_the_next_valence_band_of_its_spin_eV": 0.38}, "ground_state": {"method": "r²SCAN", "program": "dft", "energy_above_hull_meV_per_atom": 0, "magnetic_order": "antiferromagnetic"}, "run_times": {"this_property": ["r²SCAN single point with band energies, 6 runs (16 atoms, 128 k-points, spin-polarised): from 12 s (bands at 22 k-points) to 4.1 min (bands at 320 k-points) on 16 vCPUs, summing to 9.2 min.", "r²SCAN single point with band energies (16 atoms, 128 k-points, bands at 1 k-point, spin-polarised): 89 s on 4 vCPUs (Intel Xeon).", "BoltzTraP2, band interpolation and Boltzmann transport (16 atoms, 14 bands, 619 irreducible k-points): 11 s on 4 vCPUs (Intel Xeon).", "Together these used 2.6 vCPU-hours."]}}